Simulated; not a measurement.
{"formula": "MgHfZnSn", "space_group": "Pmmm", "property": "optical response and colour of a metal", "method": {"name": "r²SCAN", "program": "dft", "known_error": "In our tests on 21 metals, its reflectance near 633 nm missed the measured one by 4 percentage points in the median, but by 19 to 28 in copper, TiN and AuAl₂, and in an earlier test by 38 in VN."}, "notes": ["The spectrum is that of independent particles, without local fields or spin–orbit coupling. The free electrons' damping isn't calculated, but taken as 0.1 eV. The transitions between bands are smeared by 0.1 eV, and their lifetimes, which would smooth peaks and dips, are left out.", "A reflectance is a flat surface's at normal incidence, and the colour is that of its mirror reflection in daylight. They and ε are means over polarisations. The film is free-standing and has that mean ε, and the sunlight is AM1.5G. The sphere is far smaller than the wavelength, and a value for a range is a mean over photon energy. The dip is the lowest clear local minimum from 390 to 750 nm, and its place is only rough.", "The lowest plasmon is taken as the first energy at which ε₁ rises through zero with an ε₂ under 2, or under 5 if that zero is sharp. The strongest peak of energy loss can lie far higher. Over 8 eV ε₁ often grazes zero, so the plasmon can be many eV wide, and another zero could have counted. Its energy hasn't been tested against measurement."], "values": {"unscreened_plasma_energy_of_free_electrons_eV": 5.48, "least_unscreened_plasma_energy_over_polarisations_eV": 5.04, "polarisation_of_plasmon_and_onset": "along a", "lowest_plasmon_eV": 14.59, "interband_onset_eV": null, "reflectance_percent": {"450 nm": 53, "550 nm": 53, "633 nm": 53, "650 nm": 52}, "permittivity_at_633_nm": {"ε1": 5.9, "ε2": 21}, "dip_in_reflectance": {"wavelength_nm": 720, "reflectance_percent": 50}, "interband_ε2": {"0.5 eV": 22, "0.75 eV": 19, "1 eV": 16, "1.25 eV": 18, "1.5 eV": 18, "2 eV": 21, "3 eV": 17, "5 eV": 12}, "colour_CIELAB": {"L*": 78, "a*": 0, "b*": 0, "C*": 0}, "sunlight_absorbed_by_an_opaque_piece_percent": 43, "daylight_through_a_10_nm_film_percent": 21, "width_of_hyperbolic_range_eV": 0.0, "absorption_of_a_small_sphere_in_water_um2_per_um3": {"400 to 700 nm": 13, "700 to 1350 nm": 6.6}, "mean_interband_ε2_from_800_to_2500_nm": 19}, "structure": {"cell": {"a": 4.153, "b": 4.274, "c": 4.33}, "sites": [["Mg", "1a", 0, 0, 0], ["Hf", "1g", 0, 0.5, 0.5], ["Zn", "1f", 0.5, 0.5, 0], ["Sn", "1d", 0.5, 0, 0.5]], "relaxed_in": "r²SCAN", "starting_structure": "a calculated one from the Alexandria database"}, "ground_state": {"method": "r²SCAN", "program": "dft", "energy_above_hull_meV_per_atom": 113, "magnetic_order": "none"}, "notes_on_the_results": {"notes": ["The free electrons' plasma energy is 5.48 eV (5.8 along a, 5.5 along b and 5.0 along c). The plasmon is given for light polarised along a, where the crystal conducts best. That polarisation's ε₁ first rises through zero at 4.17 eV, but with an ε₂ of 9.7 that is too damped to count as a plasmon. The lowest zero that is sharp, or has little loss, is the plasmon at 14.59 eV.", "Up to 8 eV, the mean ε₂ of the transitions between bands has a local peak of 21 at 2.1 eV. For light polarised along a, the ε₂ of the transitions between bands is already over 1 at 0.3 eV, the lowest energy that is looked at, so no onset is given. A clear window, in which it stays under 1 just above the plasmon, is looked for only where the plasmon lies under 5 eV.", "At 633 nm, by axis, ε is −2.1 + 18i along a, 4.5 + 25i along b and 15 + 19i along c. Depending on the polarisation, it reflects 54% along a, 55% along b and 48% along c, a contrast of 7 points.", "The absorption of a small sphere of it in water has no strong, clear peak between 0.5 and 5 eV, but rises to 46 μm² per μm³ by 5 eV. The sphere's plasmon needs ε₁ near −3.5 and a small ε₂.", "From 1.14 eV to 2.82 eV, ε₁ is negative for one polarisation and positive for another, and that is the widest of several such stretches. But to count as hyperbolic it has to be larger in size than ε₂ in both, and no such range is 0.05 eV wide. Within that stretch it comes nearest at 1.44 eV, where ε is −8.4 + 23i along a, 5.2 + 23i along b and 5.6 + 15i along c."]}, "run_times": {"this_property": ["r²SCAN single point with independent-particle optics (4 atoms, 700 k-points, 175-point k-mesh for the optics, 60 bands, k·p interpolation between the k-points): 34 s on 4 vCPUs (Intel Xeon)."]}}